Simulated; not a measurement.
{"formula": "Nb2AlC", "space_group": "P6_3/mmc", "property": "the elastic constants, and the bulk, shear and Young's moduli", "method": {"name": "small strains, starting from the crystal as relaxed in RPBE", "program": "our DFT code", "run_in": "RPBE", "as_run": ["Our DFT code strained the relaxed crystal, in RPBE."], "in_general": "The cell is strained slightly along each independent direction, its atoms are relaxed, and the elastic constants are read from the stresses, in the ground state's own method and magnetic order. The moduli are Hill's means for a dense polycrystal at 0 K. They say how a perfect crystal gives at first, and nothing of when it yields or breaks. Our DFT code, VASP or ABINIT gives the forces and stresses, and our own scripts fit the constants to them. Outside our DFT code they also relax the atoms, and they correct VASP's stress for its cutoff."}, "notes": ["Our DFT code strained the relaxed crystal, in RPBE."], "values": {"bulk_modulus_in_GPa": 167, "shear_modulus_in_GPa": 112, "Young's_modulus_in_GPa": 275}, "structure": {"cell": {"a": 3.133, "c": 14.018}, "sites": [["Nb", "4f", "1/3", "2/3", 0.5886], ["Al", "2c", "1/3", "2/3", 0.25], ["C", "2a", 0, 0, 0]], "relaxed_in": "RPBE", "starting_structure": "a calculated one from the Materials Project"}, "notes_on_the_results": {"notes": ["Elastic constants in GPa (atoms relaxed under strains of about 2%, x along a and y in the plane of a and b): C₁₁ = 303, C₁₂ = 86.1, C₁₃ = 111, C₃₃ = 283, C₄₄ = 134.", "A polycrystal, by Hill's mean: bulk modulus 167 GPa, shear modulus 112 GPa, Young's modulus 275 GPa, Poisson's ratio 0.23."]}, "run_times": {"this_calculation": ["Our DFT code, RPBE relaxation in a fixed cell for the elastic constants, 4 runs (8 atoms, 2,420 k-points): from 5 s (3 steps) to 58 s (4 steps) on 16 vCPUs, summing to 1.9 min."]}}